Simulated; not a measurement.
{"formula": "Mg6MnVO8", "space_group": "P4/mmm", "property": "effective masses", "method": {"name": "r²SCAN+U without spin–orbit coupling or phonons, as the bare bands' conductivity masses, averaged over each edge's carriers at 300 K", "program": "The DFT code and BoltzTraP2 26.3.1"}, "notes": ["A carrier's mass is the harmonic mean over directions.", "The distance to the next band is the least at one k-point, among the states within 0.1 eV of the edge.", "The masses are averaged over magnetic domains.", "The moments are held in their order, which a real crystal may have lost at 300 K. Another order, even of nearly the same energy, can halve or double a heavy mass.", "Values are capped at 50 mₑ. A heavier mass is only rough, and the interpolation's noise can make it far too light.", "The calculated cell is nearly 16 copies of a smaller one. That folds the bands, so the next band can be the same one, brought from another wavevector.", "These masses can depend strongly on the U, and with the same U two codes differed by a quarter in one of our tests. Real carriers in such a crystal may hop as small polarons, which are left out.", "The remaining notes are on the crystal's structure and ground state.", "In our tests on oxides, the gap in r²SCAN with a U missed measured ones by 0.5 eV on average, and was about as often too wide as too narrow.", "r²SCAN+U can choose the wrong magnetic order, or give one to a crystal that really has none."], "caution": "Some of these results are doubtful; see the notes after them.", "structure": {"cell": {"a": 4.258, "c": 8.52}, "sites": [["Mg", "1a", 0, 0, 0], ["Mg", "1c", 0.5, 0.5, 0], ["Mg", "4i", 0, 0.5, 0.2468], ["Mn", "1b", 0, 0, 0.5], ["V", "1d", 0.5, 0.5, 0.5], ["O", "2e", 0, 0.5, 0.5], ["O", "2f", 0, 0.5, 0], ["O", "2g", 0, 0, 0.242], ["O", "2h", 0.5, 0.5, 0.2456]], "relaxed_in": "r²SCAN+U (U = 1.7 eV on Mn and 1 eV on V)", "starting_structure": "a calculated one from the Materials Project"}, "values": {"electron_mass_mₑ": 0.37, "electron_density_of_states_mass_mₑ": 0.37, "effective_density_of_conduction_states_at_300_K_per_cm3": 5.5e+18, "distance_to_the_next_conduction_band_of_its_spin_eV": 1.16, "hole_mass_mₑ": 4.7, "hole_masses_by_direction_mₑ": {"in the ab plane": 3.1, "along c": "over 50"}, "hole_density_of_states_mass_mₑ": 7.4, "effective_density_of_valence_states_at_300_K_per_cm3": 5.1e+20, "distance_to_the_next_valence_band_of_its_spin_eV": 0.14}, "ground_state": {"method": "r²SCAN+U", "program": "dft", "energy_above_hull_meV_per_atom": 36, "magnetic_order": "antiferromagnetic", "kind_of_order_is_decided_in_this_method": false}, "notes_on_the_results": {"notes": ["Holes: 3.14 mₑ in the ab plane and 4800 along c, with a harmonic mean of 4.70. Their density-of-states mass, with all bands and valleys, is 7.42 mₑ. At the edge's own wavevector, the next band of its spin lies 0.23 eV lower. Among the states within 0.1 eV of the edge, that vertical distance falls to about 0.14 eV.", "The remaining notes are on the crystal's structure and ground state.", "The lowest calculated mixture of competing phases rests on the fitted energy of Mn, with which that metal's compounds are usually off by 0.1 eV for each of its atoms, and seldom by over 0.3. Alloys and other metal-rich compounds of Mn are left out in r²SCAN+U, and one of them might lower the mixture.", "The magnetic order is undecided, since the lowest states are too close to rank with confidence.", "In rougher runs, whose k-points may differ, another magnetic order lies only 1.1 meV per Mn or V atom above the one that is given, and has a gap in r²SCAN+U that is about 0.4 eV narrower.", "In its magnetic order, a distortion strains the crystal by up to 0.4%, which is averaged out in the structure that is given."], "on_the_method": {"known_error": "We have no test on magnets or on bands as narrow as its holes', whose masses depend strongly on the functional and the U, and whose real carriers often hop as small polarons."}}, "run_times": {"this_property": ["r²SCAN+U single point with band energies, 6 runs (32 atoms, 180 k-points, spin-polarised): from 22 s (bands at 45 k-points) to 92 s (bands at 320 k-points) on 16 vCPUs (AMD EPYC), summing to 5.9 min.", "BoltzTraP2, band interpolation and Boltzmann transport (32 atoms, 8 bands, 422 irreducible k-points): 11 s on 4 vCPUs (Intel Xeon).", "Together these used 95 vCPU-minutes."]}}